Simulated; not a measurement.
{"reaction": "GaMe2(NHtBu) → GaMe2(NH2) + Me2C=CH2", "what": "Loss of an alkene from NHtBu in (tert-butylamido)dimethylgallium, in the gas", "ligands": {"Me": "methyl", "NHtBu": "tert-butylamido", "NH2": "amido"}, "about": "Each species is calculated as one uncharged molecule in vacuum, in its lowest form found, whatever its form in a real solid, liquid or vapour. Molecules are chosen to fill series, and some have never been made.", "series": ["Loss of an alkene from NHtBu in MMe2(NHtBu), in the gas", "Loss of an alkene from X in GaMe2X, in the gas", "Loss of an alkene from NHtBu in Ga(NHtBu)Z2, in the gas"], "method": {"program": "The DFT code, in Gaussian basis sets, with all electrons and scalar relativity (X2C).", "structures": "Shapes, conformers and spins were searched with the learned potential OrbMol-v2. The lowest few of each spin were then relaxed in PBE0-D3(BJ), which also gave the harmonic vibrations. That used x2c-TZVPPall on C and H, and the energies' basis on other atoms.", "energies": "Single points on those structures, each with a search for lower electronic states, in x2c-TZVPPall (quadruple zeta from K on) with added diffuse functions, and with no counterpoise correction. Open shells are unrestricted, and so is a singlet where that lowers it. Each species has the spin that is lowest in ωB97M-V, which is the main method. ωB97M(2) is a double hybrid.", "CCSD(T)": "On restricted Hartree–Fock orbitals, in x2c-TZVPPall, plus MP2's change on going to x2c-QZVPPall with added diffuse functions. Hf to Hg instead have cc-pwCVTZ-PP and cc-pwCVQZ-PP, with core potentials. The valence is correlated, with any shells just under it, and the rest is frozen. It isn't extrapolated to a complete basis.", "thermal_terms": "An ideal gas at 1 bar, of rigid rotors with PBE0-D3(BJ)'s unscaled harmonic vibrations. The entropy of modes under about 100 cm⁻¹ is damped by Grimme's formula. Only one conformer counts, so entropies and free energies of floppy molecules are rough. All the methods share these terms, and the spin–orbit shift.", "charges_and_bond_orders": "Intrinsic charges and spin populations come from the DFT code's own form of intrinsic atomic orbitals, and bond orders are Wiberg–Mayer indices in similar orbitals.", "spin_orbit_coupling": "Only degenerate radicals' first-order lowering is counted, from their PBE0 orbitals, or for a free atom from the DFT code's built-in PBE atom."}, "check_against_measurements": "This kind of step is unchecked, as the check had no such case. On 16 measured enthalpies of reductive elimination (of H2, CH4, SiH4 or a halogen, mostly from groups 13 and 14), ωB97M-V is off by a mean of 11 kJ/mol (3.7%), and passes the marks that were set beforehand.", "check_of_the_search": "Of 139 random reactions that were searched again, with 2.5 times the effort and other random starts, 0 of 263 species and 2 of 32 saddles came out over 4 kJ/mol lower. The largest fall in a barrier was 41 kJ/mol (13%). The reaction enthalpies moved by a mean of 0.1 kJ/mol (0.04%). That leaves out 1 whose repeat hadn't ended.", "products_less_reactants": {"enthalpy_at_298_K_kJ_per_mol": {"ωB97M-V": 59.3, "PBE0-D3(BJ)": 65.0, "r²SCAN-D4": 59.3, "ωB97M(2)": 63.3, "CCSD(T)": 61.3}, "agreement": "The 5 values agree on its sign. They span 6 kJ/mol, or 10% of ωB97M-V's.", "its_parts_kJ_per_mol": {"ωB97M-V electronic energy": 69.6, "spin–orbit shift": 0.0, "PBE0-D3(BJ) zero-point energy": -13.8, "heating to 298 K": 3.5}, "PBE0-D3(BJ)_entropy_at_298_K_J_per_mol_K": 188, "ωB97M-V_Gibbs_energy_at_1_bar_kJ_per_mol": {"298 K": 3, "500 K": -36, "700 K": -75}, "D3(BJ)_dispersion's_part_of_PBE0's_value_kJ_per_mol": 15.9}, "barrier": {"path": "One step, in the reactant's spin, in which a hydrogen moves from the alkyl group's second carbon to the ligand's donor atom, whose bond to that group breaks. No other mechanism was searched, and one may be faster.", "search": "It's the lowest found in 24 tries with the learned potential OrbMol-v2, refined in PBE0-D3(BJ). Only the potential's own saddle, which lies close by, was followed downhill to both sides.", "check_against_measurements": "This kind of step is unchecked, as the check had no such case. A check on 9 measured activation energies (of β-hydride elimination from alkyls of B, Al and Ga, and of the decay of SiH4, Si2H6 and GeH4) missed its marks, as only 5 gave a saddle in PBE0. With ωB97M-V added for such saddles, 9 of the same cases give one, and ωB97M-V is off by a mean of 10 kJ/mol (6.3%), and most on Si2H6, whose saddle lies under its products. Its changes between like molecules are 83% off, and too few are clear for a verdict.", "from_the_separate_reactants_to_the_saddle_without_tunnelling": {"enthalpy_at_298_K_kJ_per_mol": {"ωB97M-V": 291.4, "PBE0-D3(BJ)": 281.2, "r²SCAN-D4": 278.3, "ωB97M(2)": 297.1, "CCSD(T)": 296.4}, "agreement": "The 5 values agree on its sign. They span 19 kJ/mol, or 6% of ωB97M-V's.", "its_parts_kJ_per_mol": {"ωB97M-V electronic energy": 310.2, "spin–orbit shift": 0.0, "PBE0-D3(BJ) zero-point energy": -19.3, "heating to 298 K": 0.4}, "PBE0-D3(BJ)_entropy_at_298_K_J_per_mol_K": 7, "ωB97M-V_Gibbs_energy_at_1_bar_kJ_per_mol": {"298 K": 289, "500 K": 289, "700 K": 288}, "D3(BJ)_dispersion's_part_of_PBE0's_value_kJ_per_mol": -3.1}, "saddle_in_PBE0-D3(BJ)": {"imaginary_wavenumber_cm⁻¹": 1294, "breaking": [{"bond": "C–H", "length_Å": 1.653, "order": 0.32}, {"bond": "N–C", "length_Å": 1.577, "order": 0.84}], "forming": [{"bond": "N–H", "length_Å": 1.163, "order": 0.55}], "moving_hydrogen's_intrinsic_charge_e": 0.29, "centre's_intrinsic_charge_e": 0.96, "atoms_Å": "Ga 0.000 0.000 0.000; C 1.076 -1.248 -1.047; H 2.067 -1.339 -0.595; H 1.201 -0.915 -2.077; H 0.626 -2.243 -1.048; C -0.833 -0.255 1.738; H -0.952 -1.308 1.991; H -1.806 0.237 1.757; H -0.217 0.213 2.510; C -0.601 1.815 -3.274; C -1.362 1.758 -1.962; C -2.147 2.969 -1.555; C -2.178 0.483 -1.843; N -0.333 1.739 -0.767; H 0.077 0.966 -3.413; H -1.310 1.819 -4.103; H -0.020 2.738 -3.337; H -1.884 3.867 -2.118; H -3.227 2.823 -1.539; H -1.076 2.541 -0.370; H -2.934 0.446 -2.628; H -1.567 -0.425 -1.955; H -2.707 0.458 -0.886; H 0.497 2.251 -1.057"}}, "rates": {"method": "Transition-state theory for this one path, with no tunnelling or recrossing. It's capped where the step or its reverse would outrun the collisions of hard spheres 5 Å across. It's the forward rate alone, in the high-pressure limit, so a small molecule at a reactor's pressure can be far slower, and a surface far faster. The rates aren't checked against measurements, and an error of 10 kJ/mol changes one 8-fold at 300 °C. The methods share their entropies, whose error can be tenfold too, and isn't in the spread.", "200 °C": {"log10_of_the_rate_per_s": {"ωB97M-V": -18.9, "PBE0-D3(BJ)": -17.8, "r²SCAN-D4": -17.4, "ωB97M(2)": -19.5, "CCSD(T)": -19.4}, "spread_across_methods_in_powers_of_ten": 2.1, "in_ωB97M-V": {"set_by": "the saddle", "ΔH_kJ_per_mol": 292, "log10_of_the_prefactor_of_exp(−ΔH/RT)_per_s": 13.3}}, "300 °C": {"log10_of_the_rate_per_s": {"ωB97M-V": -13.2, "PBE0-D3(BJ)": -12.3, "r²SCAN-D4": -12.0, "ωB97M(2)": -13.7, "CCSD(T)": -13.7}, "spread_across_methods_in_powers_of_ten": 1.7, "in_ωB97M-V": {"set_by": "the saddle", "ΔH_kJ_per_mol": 292, "log10_of_the_prefactor_of_exp(−ΔH/RT)_per_s": 13.4}}, "400 °C": {"log10_of_the_rate_per_s": {"ωB97M-V": -9.2, "PBE0-D3(BJ)": -8.4, "r²SCAN-D4": -8.2, "ωB97M(2)": -9.7, "CCSD(T)": -9.6}, "spread_across_methods_in_powers_of_ten": 1.5, "in_ωB97M-V": {"set_by": "the saddle", "ΔH_kJ_per_mol": 292, "log10_of_the_prefactor_of_exp(−ΔH/RT)_per_s": 13.4}}}, "species": [{"species": "GaMe2(NHtBu)", "name": "(tert-butylamido)dimethylgallium", "formula": "C6H16GaN", "spin": "singlet", "starts_relaxed": {"by the learned potential": 32, "by DFT, until clearly higher": 3}, "in_PBE0-D3(BJ)": {"bonds_to_the_centre": [{"ligand": "Me", "count": 2, "distances_Å": {"Ga–C": 1.956}, "bond_order": 0.88, "relaxed_force_constant_N_per_m": 234, "ligand's_intrinsic_charge_e": -0.3}, {"ligand": "NHtBu", "count": 1, "distances_Å": {"Ga–N": 1.821}, "bond_order": 1.05, "relaxed_force_constant_N_per_m": 348, "ligand's_intrinsic_charge_e": -0.29}], "angles_degrees": {"C–Ga–C": [124], "C–Ga–N": [113, 123]}, "centre's_charge_e": {"intrinsic": 0.89, "Bader": 1.41}, "dipole_moment_D": 0.24, "highest_filled_level_eV": -6.42, "orbital_gap_eV": 6.04, "zero_point_energy_kJ_per_mol": 551.2, "entropy_at_298_K_J_per_mol_K": 462, "strongest_harmonic_infrared_bands_[cm⁻¹,km/mol]": [[726, 60], [779, 65], [1273, 134], [3037, 63], [3132, 86]], "atoms_Å": "Ga 0.000 0.000 0.000; C -0.704 -1.805 0.273; H -0.298 -2.235 1.189; H -0.449 -2.461 -0.561; H -1.792 -1.791 0.356; C 1.174 0.923 1.268; H 0.695 1.008 2.246; H 1.437 1.926 0.928; H 2.097 0.358 1.411; C -1.696 -0.595 -2.748; C -1.167 0.829 -2.677; C -0.300 1.105 -3.905; C -2.345 1.804 -2.662; N -0.367 1.003 -1.475; H -2.290 -0.733 -3.653; H -2.331 -0.822 -1.890; H -0.875 -1.315 -2.768; H 0.540 0.409 -3.939; H -0.875 1.005 -4.829; H 0.103 2.121 -3.869; H -2.950 1.714 -3.568; H -1.988 2.835 -2.596; H -2.983 1.613 -1.797; H 0.048 1.924 -1.453"}}, {"species": "GaMe2(NH2)", "name": "amidodimethylgallium", "formula": "C2H8GaN", "spin": "singlet", "starts_relaxed": {"by the learned potential": 24, "by DFT, until clearly higher": 1}, "in_PBE0-D3(BJ)": {"bonds_to_the_centre": [{"ligand": "Me", "count": 2, "distances_Å": {"Ga–C": 1.954}, "bond_order": 0.88, "relaxed_force_constant_N_per_m": 236, "ligand's_intrinsic_charge_e": -0.31}, {"ligand": "NH2", "count": 1, "distances_Å": {"Ga–N": 1.816}, "bond_order": 1.05, "relaxed_force_constant_N_per_m": 359, "ligand's_intrinsic_charge_e": -0.34}], "angles_degrees": {"C–Ga–C": [127], "C–Ga–N": [116]}, "centre's_charge_e": {"intrinsic": 0.95, "Bader": 1.42}, "dipole_moment_D": 0.13, "highest_filled_level_eV": -7.02, "orbital_gap_eV": 6.63, "zero_point_energy_kJ_per_mol": 254.1, "entropy_at_298_K_J_per_mol_K": 360, "strongest_harmonic_infrared_bands_[cm⁻¹,km/mol]": [[271, 141], [599, 38], [688, 83], [766, 77], [776, 52]], "atoms_Å": "Ga 0.000 0.000 0.000; C -0.035 -1.938 0.251; H 0.243 -2.183 1.279; H -1.029 -2.348 0.070; H 0.675 -2.435 -0.411; C -1.507 1.236 0.142; H -1.174 2.244 0.392; H -2.037 1.286 -0.813; H -2.223 0.906 0.896; N 1.611 0.731 -0.411; H 2.460 0.205 -0.531; H 1.768 1.714 -0.547"}}, {"species": "Me2C=CH2", "name": "isobutene", "formula": "C4H8", "smiles": "C=C(C)C", "spin": "singlet"}], "run_times": ["search over shapes, conformers and spins, with the learned potential OrbMol-v2, 3 runs (12 to 24 atoms): 18 to 210 s each on 4 vCPUs (AMD EPYC, Intel Xeon).", "PBE0-D3(BJ) relaxations and vibrations, in the DFT code (24 atoms): 361 s on 8 vCPUs (AMD EPYC).", "single points in four functionals, with PBE0's charges and bond orders, in the DFT code, 2 runs (24 atoms): 168 to 178 s each on 8 vCPUs (AMD EPYC).", "PBE0-D3(BJ) relaxations and vibrations, in the DFT code, 2 runs (12 atoms): 16 to 56 s each on 4 vCPUs (AMD EPYC).", "single points in four functionals, with PBE0's charges and bond orders, in the DFT code, 2 runs (12 atoms): 53 to 65 s each on 4 vCPUs (AMD EPYC).", "CCSD(T) in a triple-zeta basis, and MP2 in a quadruple-zeta one, in the DFT code, 2 runs (24 atoms): 464 to 554 s each on 32 vCPUs (AMD EPYC).", "CCSD(T) in a triple-zeta basis, and MP2 in a quadruple-zeta one, in the DFT code (12 atoms): 15 s on 16 vCPUs (AMD EPYC).", "CCSD(T) in a triple-zeta basis, and MP2 in a quadruple-zeta one, in the DFT code (12 atoms): 16 s on 8 vCPUs (AMD EPYC).", "search for the saddle point, with the learned potential OrbMol-v2 (24 atoms): 372 s on 4 vCPUs (AMD EPYC).", "PBE0-D3(BJ) saddle search and vibrations, in the DFT code (24 atoms): 183 s on 8 vCPUs (AMD EPYC)."]}